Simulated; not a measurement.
{"formula": "C14H12Ag2N2O4", "space_group": "C2/c", "property": "Bader charges", "method": {"name": "r²SCAN+rVV10, with Bader's analysis of the density", "program": "our DFT code", "known_error": "In our tests on over 100 crystals, our DFT code's and VASP's mean charges of an element differed by 0.01 e in the median, and by about 0.3 e at most, in perchlorates, where our DFT code's match a calculation with all the electrons."}, "notes": ["Sites are numbered by element in the order of the structure's list, and are given only where an element's atoms differ by 0.05 e or more.", "A Bader charge is not an oxidation state: in a salt it's usually smaller, and in an alloy it also counts how the atoms share the space.", "Our own script averages the atoms' charges, and gives any maximum of the density on a bond between two like atoms of a non-metal or metalloid to those atoms.", "The remaining notes are on the crystal's structure and ground state.", "r²SCAN+rVV10 puts Cu's and Ag's filled d levels too high, so such a compound's gap is typically 0.6 to 1.1 eV too narrow, and can close."], "values": {"mean_charges_e": {"Ag": 0.62, "C": 0.39, "O": -1.23, "N": -1.3, "H": 0.07}, "charges_of_unlike_sites_e": {"C1": 0.6, "C2": 0.5, "C3": -0.03, "C4": -0.01, "C5": -0.02, "C6": -0.03, "C7": 1.72, "H1": 0.04, "H2": 0.14, "H3": 0.08, "H4": 0.06, "H5": 0.04, "H6": 0.04}, "mean_basin_volumes_Å3": {"Ag": 19.4, "C": 8.7, "O": 15.0, "N": 12.7, "H": 6.2}}, "structure": {"cell": {"a": 8.989, "b": 21.737, "c": 7.011, "beta": 105.81}, "sites": [["Ag", "8f", 0.1764, 0.2266, 0.3059], ["C", "8f", 0.0291, 0.1621, 0.8544], ["C", "8f", 0.0295, 0.2676, 0.8519], ["C", "8f", 0.06, 0.103, 0.9645], ["C", "8f", 0.0731, 0.4629, 0.8166], ["C", "8f", 0.0739, 0.4259, 0.3169], ["C", "8f", 0.1455, 0.4818, 0.3832], ["C", "8f", 0.1579, 0.367, 0.3852], ["O", "8f", 0.1594, 0.3275, 0.2538], ["O", "8f", 0.2235, 0.3619, 0.5681], ["N", "8f", 0.0581, 0.2148, 0.9549], ["H", "8f", 0.0463, 0.0762, 0.5586], ["H", "8f", 0.0543, 0.3098, 0.9363], ["H", "8f", 0.109, 0.1108, 0.1228], ["H", "8f", 0.1294, 0.4196, 0.867], ["H", "8f", 0.1406, 0.0753, 0.9084], ["H", "8f", 0.2583, 0.481, 0.49]], "relaxed_in": "r²SCAN+rVV10", "starting_structure": "a measured one from the Crystallography Open Database"}, "ground_state": {"method": "r²SCAN+rVV10", "program": "our DFT code", "energy_above_hull_meV_per_atom": 231, "magnetic_order": "none"}, "notes_on_the_results": {"notes": ["The basins leave out 3% of the cell, where the density is under 0.001 electrons per bohr³.", "The remaining notes are on the crystal's structure and ground state.", "Its volume ends 5% smaller than in the measured structure from which it began. The calculation leaves out thermal and zero-point expansion."]}, "run_times": {"this_property": ["Our DFT code, r²SCAN+rVV10 single point with Bader charges (68 atoms, 60 k-points): 36 s on 16 vCPUs (AMD EPYC)."]}}